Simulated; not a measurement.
{"formula": "Sc2Pd4GaAl", "space_group": "P4/mmm", "property": "orbital make-up of the electronic states", "method": {"name": "r²SCAN, with Löwdin's projections of the states", "program": "our DFT code", "known_error": "In our tests on 61 crystals, our DFT code and VASP agreed within 0.05 eV on a centre and 1 point on a share nine times in ten, but another choice of orbitals often changes a share by 10 to 60% of itself, and typically moves a centre by 0.1 eV, or by 0.3 for an early metal's d and 0.7 for a metal's p."}, "notes": ["Our DFT code projects the states on free atoms' orbitals, made orthogonal by Löwdin's method, and our own script averages over energy, so counts and shares are approximate.", "A shell's centre is the mean energy of the middle 80% of its filled states, over all its element's atoms, and its marks are the means around their 10% and 90% points. Its count includes its share of the bonds, so a formally empty shell has one too.", "Energies are from the Fermi level, and states are counted down to −12 eV, or −17 for Sc 3d, Ga 4s, Ga 4p and Al 3p. A shell may have gaps between its marks, so its centre is a mean and needn't be a level. Weight in a distant band can pull a mark far out, and the centre too.", "Densities of states are of both spins, and are converged to about 5%, except beside narrow peaks and in dips. Those at the Fermi level are averaged over about 0.1 eV, so beside a steep edge they take in its tail.", "The rest of the states lies in shells that aren't named, such as most elements' outer s, or in no orbital, as between the atoms. Most metals' empty p shells aren't projected on, so their neighbours' counts and shares take in part of that weight.", "The d shell of Sc is wide enough to take in part of the neighbours' states, so its weight in the filled states and at the Fermi level can be too high."], "values": {"filled_shells": {"Sc 3d": {"electrons_per_atom": 1.7, "centre_eV": -2.79, "lower_mark_eV": -5.6, "upper_mark_eV": -0.3}, "Pd 4d": {"electrons_per_atom": 9.3, "centre_eV": -3.64, "lower_mark_eV": -4.9, "upper_mark_eV": -2.3}, "Ga 4s": {"electrons_per_atom": 1.2, "centre_eV": -6.85, "lower_mark_eV": -8.4, "upper_mark_eV": -1.8}, "Ga 4p": {"electrons_per_atom": 2.5, "centre_eV": -3.05, "lower_mark_eV": -5.4, "upper_mark_eV": -0.4}, "Al 3p": {"electrons_per_atom": 2.4, "centre_eV": -3.11, "lower_mark_eV": -5.4, "upper_mark_eV": -0.4}}, "states_at_the_fermi_level_per_eV_per_atom": 0.47, "mean_states_per_eV_per_atom_in_ranges_from_the_fermi_level": {"−1.5 to 0 eV": 0.43, "−0.3 to 0 eV": 0.5, "0 to 0.3 eV": 0.45, "0 to 1.5 eV": 0.43}, "shares_at_the_fermi_level_percent": {"Sc 3d": 32, "Pd 4d": 26, "Ga 4p": 14, "Al 3p": 14, "Ga 4s": 1, "the rest": 13}, "states_at_the_fermi_level_per_eV_per_atom_of_its_element": {"Sc 3d": 0.6, "Pd 4d": 0.24, "Ga 4s": 0.056, "Ga 4p": 0.53, "Al 3p": 0.53}}, "structure": {"cell": {"a": 4.48, "c": 6.349}, "sites": [["Sc", "1a", 0, 0, 0], ["Sc", "1d", 0.5, 0.5, 0.5], ["Pd", "4i", 0, 0.5, 0.2466], ["Ga", "1b", 0, 0, 0.5], ["Al", "1c", 0.5, 0.5, 0]], "relaxed_in": "r²SCAN", "starting_structure": "a calculated one from the Open Quantum Materials Database"}, "ground_state": {"method": "r²SCAN", "program": "our DFT code", "energy_above_hull_meV_per_atom": 1, "magnetic_order": "none"}, "notes_on_the_results": {"notes": ["Within 1.5 eV of the Fermi level the density of states, per eV and atom and averaged over about 0.1 eV, is highest (0.79) at −0.70 eV. It stays above half of that from −0.88 to +1.03 eV. Within 1.5 eV of the Fermi level it is lowest (0.17) at −1.10 eV."]}, "run_times": {"this_property": ["Our DFT code, r²SCAN single point with density of states (8 atoms, 384 k-points, 2,475-point k-mesh for the density of states): 9 s on 16 vCPUs (AMD EPYC)."]}}